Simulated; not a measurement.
{"material": "amorphous Si₅₃Al₄₇ oxynitride with 41% N", "family": "silicate glasses and oxynitrides", "design": {"base": "Si", "second": "Al", "second_percent": 47, "third": null, "third_percent": 0, "fourth": null, "fourth_percent": 0, "nitrogen": 41}, "nominal_atomic_percent": {"Al": 19.07, "N": 24.37, "O": 35.06, "Si": 21.5}, "method": "One cell of this glass, which learned potentials quenched from the melt and DFT then relaxed. One cell's values scatter about the glass's. Springs kept the hot anions from pairing. So fast a quench leaves more disorder than a real glass has, and the composition may really crystallise or unmix. VASP then calculated the cells in r²SCAN+rVV10 at one k-point, without spin. A cell counts as relaxed if no force is over 0.15 eV/Å. A learned potential proposes how the ions follow a strain or a field, and directions in which it slides are pinned. That can leave one cell's modulus a fifth too high. The moduli are Voigt's averages, an upper bound. Neighbours are counted within 1.32 times the cation's usual distance to its three nearest anions, and their means are over the cations. The mean bond length averages each kind of bond's median. The formation energy is from the elements' crystals and molecules, whose runs had their own cutoff and k-meshes, with no correction. The electrons' responses are plain r²SCAN's. The spectrum is of independent electrons on a finer mesh, with the empty bands raised by HSE06's shift. Tauc's line is fitted where α is 30,000 to 200,000 per cm, and no gap is given where it ends well below the cells' lowest transitions. The index is at 633 nm, from ε∞ in a finite field, with that spectrum's dispersion.", "check_against_measurements": {"summary": "Against measurements on dense films and bulk glasses of oxides and oxynitrides, this method's mean error, and its root-mean-square error in a change, were: density 1% low and 5% (45 cases); Young's modulus 18% low and 21% (29 cases); index 1% high and 3% (34 cases); dielectric constant κ 3% low and 37% (76 cases); Tauc gap 13% low and 23% (31 cases, and 1 with no value). Over amorphous materials of all sorts, they were 1% high and 2% for 50 bond lengths, and 1% high and 13% for 53 coordination numbers. No formation energy or thermal conductivity was compared.", "properties": {"density": {"bar": "met", "least_change_taken_as_resolved": "12%"}, "Young's modulus": {"bar": "missed, with an error in a change of 21% (23% among films), against a bar of 11% and 64% for predicting no change", "least_change_taken_as_resolved": "26%"}, "refractive index": {"bar": "missed, with an error in a change of 4.1% among films, against a bar of 3.5% and 19% for predicting no change", "least_change_taken_as_resolved": "7%"}, "dielectric constant κ": {"bar": "missed, with an error in a change of 37% (45% among films), against a bar of 15% and 90% for predicting no change", "least_change_taken_as_resolved": "57%"}, "Tauc gap": {"bar": "missed, with an error in a change of 23%, against a bar of 9% and 39% for predicting no change", "least_change_taken_as_resolved": "26%"}, "mean bond length": {"bar": "missed, with an error in a change of 2.7% among films, against a bar of 2% and 22% for predicting no change", "least_change_taken_as_resolved": "4%"}, "mean coordination number": {"bar": "missed, with an error in a change of 13% (15% among films), against a bar of 10% and 69% for predicting no change", "least_change_taken_as_resolved": "17%"}}}, "atoms_in_the_cell": {"Al": 19, "N": 25, "O": 35, "Si": 22}, "density_g_per_cm3": 2.74, "youngs_modulus_gpa": 153.155, "mean_coordination": 4.049, "mean_bond_length_angstrom": 1.759, "formation_energy_ev_per_atom": -2.196, "static_dielectric_constant": 6.277, "refractive_index": 1.742, "tauc_gap_ev": 5.256, "bulk_modulus_gpa": 109.092, "shear_modulus_gpa": 60.487, "electronic_dielectric_constant": 2.973, "hse06_gap_between_levels_at_gamma_ev": 4.714, "failures": [], "structure_from_the_learned_potential": {"cubic_cell_side_angstrom": 10.748, "positions_angstrom": {"Al": [[4.324, 4.392, 10.621], [1.752, 6.897, 3.337], [2.505, 4.437, 8.688], [0.366, 6.668, 0.576], [8.265, 10.144, 0.111], [7.708, 4.465, 7.032], [10.706, 0.755, 9.337], [7.667, 10.033, 5.521], [7.155, 2.221, 10.522], [3.704, 7.625, 9.396], [8.592, 9.065, 2.972], [0.619, 7.741, 6.217], [5.368, 8.145, 6.525], [5.001, 0.234, 6.232], [9.634, 0.662, 3.591], [2.451, 10.124, 0.126], [8.9, 8.406, 7.231], [6.119, 3.986, 1.707], [6.702, 0.647, 2.492]], "N": [[1.189, 9.761, 6.128], [4.109, 9.422, 6.045], [5.154, 10.32, 2.174], [6.687, 0.033, 6.771], [5.899, 4.426, 7.678], [4.79, 6.381, 6.236], [3.873, 5.689, 9.213], [10.298, 4.031, 1.852], [5.755, 7.485, 1.662], [9.189, 9.12, 1.257], [5.4, 7.659, 8.413], [9.009, 5.416, 8.023], [9.483, 6.025, 0.1], [5.025, 3.75, 5.081], [10.199, 1.323, 5.167], [7.414, 5.463, 5.467], [4.515, 4.897, 1.613], [8.575, 3.196, 0.275], [8.073, 2.612, 6.856], [0.461, 2.015, 10.557], [7.854, 10.616, 3.733], [8.041, 7.447, 3.519], [7.235, 8.259, 6.067], [7.506, 5.142, 1.945], [3.827, 8.851, 0.034]], "O": [[2.441, 8.08, 8.28], [10.417, 3.773, 6.479], [1.968, 3.071, 1.738], [9.754, 1.368, 2.056], [7.301, 0.748, 0.843], [10.605, 8.314, 7.878], [3.703, 1.904, 3.035], [0.804, 6.095, 6.717], [8.252, 7.93, 8.87], [3.006, 1.001, 0.309], [1.901, 7.813, 4.871], [10.314, 9.698, 3.446], [9.206, 10.72, 9.567], [6.604, 9.093, 10.567], [5.162, 1.899, 7.058], [2.941, 3.376, 10.086], [1.301, 10.232, 9.337], [1.266, 10.0, 1.381], [5.066, 0.907, 4.56], [6.208, 2.486, 2.845], [0.491, 7.588, 2.206], [1.609, 5.518, 0.88], [9.573, 7.425, 5.768], [0.848, 7.932, 10.299], [5.623, 6.101, 3.637], [7.008, 6.255, 9.928], [9.258, 9.972, 6.413], [3.297, 7.291, 2.703], [2.817, 10.192, 3.853], [10.587, 1.216, 7.547], [1.477, 5.198, 3.459], [0.808, 4.586, 8.762], [6.828, 1.497, 9.041], [5.777, 3.292, 0.107], [3.225, 3.702, 7.268]], "Si": [[2.072, 2.303, 0.308], [4.731, 3.471, 6.823], [8.07, 7.017, 5.171], [10.687, 0.075, 6.235], [4.939, 2.501, 3.938], [5.197, 9.0, 1.017], [5.714, 5.401, 5.176], [10.027, 2.537, 0.973], [9.714, 2.34, 6.458], [6.694, 7.814, 9.488], [4.019, 0.282, 3.215], [6.981, 6.613, 2.549], [1.187, 4.457, 2.054], [4.518, 6.409, 2.282], [6.905, 1.517, 7.478], [5.033, 5.916, 7.894], [1.073, 8.642, 8.901], [2.585, 9.339, 5.265], [0.027, 9.185, 1.9], [8.918, 4.703, 1.067], [8.617, 6.213, 9.444], [10.655, 5.034, 7.508]]}}, "structure_relaxed_by_dft": {"cubic_cell_side_angstrom": 10.734, "positions_angstrom": {"Al": [[4.317, 4.382, 10.613], [1.752, 6.888, 3.335], [2.493, 4.428, 8.684], [0.378, 6.65, 0.572], [8.249, 10.131, 0.106], [7.692, 4.456, 7.017], [10.692, 0.748, 9.326], [7.657, 10.021, 5.516], [7.137, 2.211, 10.506], [3.69, 7.615, 9.384], [8.578, 9.067, 2.966], [0.616, 7.728, 6.206], [5.368, 8.139, 6.518], [4.99, 0.241, 6.229], [9.624, 0.663, 3.584], [2.444, 10.106, 0.123], [8.889, 8.393, 7.221], [6.123, 3.98, 1.701], [6.692, 0.656, 2.489]], "N": [[1.188, 9.74, 6.137], [4.109, 9.412, 6.028], [5.147, 10.311, 2.176], [6.674, 0.018, 6.773], [5.889, 4.424, 7.668], [4.793, 6.38, 6.228], [3.859, 5.682, 9.206], [10.293, 4.028, 1.843], [5.751, 7.484, 1.65], [9.178, 9.108, 1.251], [5.391, 7.645, 8.405], [8.995, 5.413, 8.007], [9.474, 6.024, 0.1], [5.013, 3.752, 5.078], [10.19, 1.326, 5.158], [7.405, 5.449, 5.448], [4.513, 4.891, 1.616], [8.562, 3.191, 0.271], [8.059, 2.605, 6.842], [0.466, 2.01, 10.541], [7.843, 10.611, 3.734], [8.036, 7.449, 3.513], [7.233, 8.241, 6.064], [7.505, 5.137, 1.946], [3.816, 8.842, 0.025]], "O": [[2.447, 8.077, 8.248], [10.411, 3.765, 6.481], [1.964, 3.052, 1.743], [9.757, 1.371, 2.054], [7.294, 0.746, 0.844], [10.588, 8.295, 7.868], [3.687, 1.907, 3.033], [0.819, 6.087, 6.722], [8.239, 7.928, 8.859], [3.015, 0.991, 0.313], [1.894, 7.806, 4.861], [10.298, 9.683, 3.446], [9.187, 10.704, 9.543], [6.598, 9.088, 10.552], [5.151, 1.896, 7.046], [2.938, 3.365, 10.074], [1.298, 10.217, 9.325], [1.261, 9.984, 1.376], [5.052, 0.909, 4.553], [6.202, 2.491, 2.842], [0.489, 7.567, 2.2], [1.62, 5.504, 0.887], [9.569, 7.41, 5.755], [0.864, 7.907, 10.274], [5.617, 6.107, 3.626], [6.996, 6.24, 9.91], [9.248, 9.957, 6.402], [3.293, 7.292, 2.696], [2.79, 10.192, 3.85], [10.573, 1.216, 7.542], [1.492, 5.187, 3.468], [0.796, 4.583, 8.775], [6.804, 1.484, 9.031], [5.768, 3.291, 0.103], [3.213, 3.703, 7.263]], "Si": [[2.074, 2.292, 0.31], [4.721, 3.466, 6.817], [8.065, 7.003, 5.158], [10.675, 0.076, 6.224], [4.926, 2.51, 3.93], [5.179, 8.996, 1.013], [5.704, 5.401, 5.161], [10.018, 2.534, 0.966], [9.703, 2.334, 6.449], [6.678, 7.806, 9.479], [4.001, 0.283, 3.207], [6.984, 6.616, 2.535], [1.194, 4.443, 2.065], [4.515, 6.406, 2.276], [6.898, 1.504, 7.47], [5.018, 5.908, 7.886], [1.076, 8.627, 8.877], [2.58, 9.329, 5.263], [0.024, 9.165, 1.899], [8.91, 4.697, 1.066], [8.608, 6.207, 9.434], [10.644, 5.028, 7.506]]}}, "run_times": ["melt and quench on the learned potential PET-MAD-S 1.6 (with VASP's single points, to correct its pressure), 6 runs (99 to 101 atoms): 5,156 to 7,189 s each on 4 vCPUs (AMD EPYC).", "r²SCAN+rVV10 relaxation in VASP, 6 runs (99 to 101 atoms): 212 to 396 s each on 16 vCPUs (AMD EPYC, Intel Xeon).", "r²SCAN response to a field in VASP, 4 runs (101 atoms): 569 to 1,270 s each on 16 vCPUs (AMD EPYC, Intel Xeon).", "r²SCAN+rVV10 force constants in VASP, 4 runs (101 atoms): 338 to 622 s each on 16 vCPUs (AMD EPYC).", "r²SCAN+rVV10 elastic constants in VASP, 6 runs (99 to 101 atoms): 582 to 761 s each on 16 vCPUs (AMD EPYC, Intel Xeon).", "HSE06 levels in VASP, 4 runs (101 atoms): 85 to 147 s each on 16 vCPUs (AMD EPYC, Intel Xeon).", "r²SCAN optical spectrum in VASP, 4 runs (101 atoms): 279 to 694 s each on 16 vCPUs (AMD EPYC, Intel Xeon)."]}